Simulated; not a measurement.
{"formula": "Ga3AlSb4", "space_group": "P-43m", "property": "point defect", "of": {"defect": "Ga on Al's site"}, "method": {"name": "HSE06 supercell at one k-point, with the atoms held where r²SCAN+rVV10 left them after a search in PBEsol, and corrected for its size", "program": "VASP 6.6.1, with our DFT code for the band gap and the permittivities, and pydefect 0.10.1 for the correction", "known_error": "This sort of defect wasn't checked systematically, but donors' levels deeper than 0.1 eV were 0.3 eV from measured ones on average, and anion vacancies' 0.5 eV."}, "notes": ["Charges from +2 to −2 were calculated, in a supercell of 48 atoms whose images lie 10.6 Å apart. There, at one mean-value k-point, away from Γ, VASP relaxed twelve defect structures with PBEsol, and then, with r²SCAN+rVV10, the best at each charge that the defect held. A relaxation stops, often at its first step in the second functional, once it is predicted to gain under 4 meV more in the first or 8 meV in the second, and that gain is counted. One that runs out of steps may have up to 50 meV left. The size correction (after Kumagai and Oba) uses a static permittivity of 14.8.", "An electron that might trap itself beside it wasn't sought. Only the nearest neighbours are listed, so longer bonds may be left out.", "The remaining notes are on the crystal's structure and ground state.", "Without spin–orbit coupling, a narrow gap in r²SCAN+rVV10 of a compound of Sb, Te, Hg or Tl can be too wide as well as too narrow.", "With spin–orbit coupling a gap in r²SCAN+rVV10 is usually too narrow, so it needn't be nearer the real one than the gap without."], "values": {"host_band_gap_eV": 1.06, "stable_charges": [0], "transition_levels": []}, "structure": {"cell": {"a": 6.119}, "sites": [["Ga", "3c", 0, 0.5, 0.5], ["Al", "1a", 0, 0, 0], ["Sb", "4e", 0.2507, 0.2507, 0.2507]], "relaxed_in": "r²SCAN+rVV10", "starting_structure": "an ordered model of a disordered alloy, made by putting other elements into a structure from the Materials Project or the Crystallography Open Database and relaxing it with the learned potential PET-OMat"}, "ground_state": {"method": "r²SCAN+rVV10", "program": "our DFT code", "energy_above_hull_meV_per_atom": 2, "magnetic_order": "none"}, "notes_on_the_results": {"notes": ["VASP then ran HSE06 on one of the defect's structures and on the perfect cell, with the atoms held. Those are the states that were stable in r²SCAN or might become so, and the hybrid hasn't tested any other charge. The valence-band top is the perfect cell's highest level, moved by r²SCAN's step from its k-point to the true top, and the gap of 1.1 eV is HSE06's by our DFT code. These values leave out spin–orbit coupling, which narrows the ground state's gap by 0.22 eV.", "The defect is neutral at every Fermi level, with no level found in the gap. No positive state was found to be stable in the gap. No negative state was found to be stable in the gap.", "Counting from the valence-band top, the study from r²SCAN+rVV10's energies, in the same gap, has no level in the gap.", "At a charge of 0, it has 4 Sb at 2.65 Å, where Al had 4 Sb at 2.66 Å."]}, "run_times": {"this_property": ["Our DFT code, r²SCAN single point, 2 runs (8 atoms): 6 s (54 k-points) and 10 s (256 k-points) on 4 vCPUs (AMD EPYC).", "Our DFT code, r²SCAN single point with band energies, 3 runs (8 atoms, 5×5×5 k-mesh): from 6 s (bands at 4 k-points) to 12 s (bands at 36 k-points) on 4 vCPUs (AMD EPYC), summing to 27 s.", "Our DFT code, HSE06 single point with band energies (8 atoms, 5×5×5 k-mesh, bands at 2 k-points): 44 s on 16 vCPUs (AMD EPYC).", "Our DFT code, r²SCAN DFPT Γ-point phonons, permittivity and Born charges with their ground state (8 atoms, 256 k-points, 256-point k-mesh for the density and further k-points of its own for the field's response): 49 s on 16 vCPUs (AMD EPYC).", "pydefect, finite-size charge corrections, 11 runs: 2 to 3 s each on 4 vCPUs, summing to 23 s.", "Its runs, timed or not, include those on the perfect crystal, and the semilocal search for the defect's structures."]}}